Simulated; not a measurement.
{"material": "amorphous Cu₅₇Ta₃₇Zr₆", "nominal_atomic_percent": {"Cu": 57.0, "Ta": 37.0, "Zr": 6.0}, "how_its_cells_were_made": "The learned potential PET-MAD-S 1.6 cooled 6 melts of about 100 atoms (starting temperature 2100 to 2500 K) at 16 to 20 K/ps, with its pressure corrected to DFT's, to 45% of their starting temperature, and then to 300 K in a few ps. VASP, in r²SCAN at one k-point, without spin, then relaxed each glass's atoms and volume at 0 K. So fast a quench leaves more disorder than a real glass has, and the composition may really crystallise or unmix.", "caution": "Some of these results are doubtful; see the notes after them.", "cells": 6, "density": {"method": "The volume that VASP's r²SCAN gave after the learned potential's quench.", "known_error": "Against 31 measured amorphous metals it was 3% high on average, and its root-mean-square error in a change was 9%.", "g_per_cm3": 12.1}, "resistivity": {"method": "Calculated by the Kubo–Greenwood formula, in r²SCAN without spin, by our plane-wave PAW DFT code, at 500 eV on a shifted 3×3×3 mesh. The formula's delta function is broadened to a half-width of 0.1 eV at 1/e of its height. The cells' conductivities are averaged over the axes and then over the cells. The structure is VASP's relaxed one, with no thermal motion, so the temperature enters only by the Fermi function. Spin–orbit coupling, localisation beyond the cell, and a real sample's impurities, voids and surfaces are left out.", "known_error": "It narrowly missed our bar on 93 measured amorphous metals with under 40% of Mn, Fe and Co. It was about 10% low on average, and the root-mean-square error of the logarithm was 26% (32% among films), against 53% for one constant. By a split made afterwards, the 71 that are based on transition metals give 21% against 28%, with 83% of clearly different pairs in the right order, where our bar is 85%. All ten that measure over 300 µΩ cm came out at 0.4 to 0.7 of that. Only one of the 93 held nitrogen, and none was a boride or phosphide of an early transition metal.", "numerical_tests": "In tests on other cells, a 4×4×4 mesh moved seven resistivities by −2 to +7%. In PBEsol, 200 atoms moved three glasses' by about 1%, and raised a better conductor's by 19%. Our own sum on VASP's matrix elements agreed within 3% in three cells, in r²SCAN and PBEsol.", "at_300_k_microohm_cm": 152.0, "its_standard_error_over_the_cells": 3.0, "by_cell_microohm_cm": {"1": 142.0, "2": 159.0, "3": 148.0, "4": 150.0, "5": 160.0, "6": 155.0}, "at_other_broadenings_microohm_cm": {"0.05 eV": 159.0, "0.2 eV": 150.0, "0.4 eV": 148.0}, "notes_on_the_results": {"cautions": ["Among the checked alloys that were calculated at 100 to 200 µΩ cm, one constant did as well as this method (22%), so a small difference from another such alloy may not be real."]}}, "thermal_conductivity": {"method": "The electrons' part is from the same Kubo–Greenwood sums, in r²SCAN without spin, by our plane-wave PAW DFT code. The vibrations' part is by the harmonic theory of Allen and Feldman, in r²SCAN without spin, by our plane-wave PAW DFT code. That relaxed the atoms of cells 1 and 2 again, and found the force constants by perturbation theory, at 500 eV and Γ with the levels smeared by 0.2 eV. They were interpolated to 4×4×4 wavevectors, and the theory's delta function was given a standard deviation of 0.47 to 0.48 meV. The structure is frozen at every temperature. Anharmonicity and the long free paths of sound waves are left out.", "known_error": "It failed our check on 17 totals from laboratories, with a root-mean-square error of the logarithm of 44%, against 42% for a guess from one resistivity for all. Without one paper's three Fe–Sn films, whose values are indirect, those are 27 and 39%. By a split made afterwards, the seven non-magnetic ones, all bulk glasses of Zr or Pd, give 9 and 15%, but are too few to judge by. The electrons' part has the resistivity's error. In five non-magnetic glasses the vibrations' part was 0.4 to 0.8 of what the measured total leaves after the Wiedemann–Franz law. Only room temperature was compared.", "total_at_300_k_w_per_m_k": 5.37, "electrons_part_at_300_k_w_per_m_k": 4.79, "their_lorenz_number_v2_per_k2": 2.43e-08, "vibrations_part_at_300_k_w_per_m_k": 0.58, "total_by_temperature_w_per_m_k": {"100 K": 2.08, "150 K": 2.94, "200 K": 3.77, "250 K": 4.57, "300 K": 5.37, "400 K": 6.96, "500 K": 8.57, "600 K": 10.2}}, "thermopower": {"method": "The same Kubo–Greenwood sums, in r²SCAN without spin, by our plane-wave PAW DFT code.", "known_error": "It isn't converged in the mesh or the broadening, and halving or doubling that flipped its sign in about a third of 270 alloys. In three papers' nine glasses, eight of them based on Ca or Ga, its sign was right, and its root-mean-square error was 4 µV/K, against 6 for guessing zero. It didn't follow their changes with composition.", "at_300_k_microvolt_per_k": 2.9, "its_standard_error_over_the_cells": 1.0, "at_other_broadenings_microvolt_per_k": {"0.05 eV": 2.4, "0.2 eV": 1.8}}, "density_of_states": {"method": "Our sums over the same levels, in r²SCAN without spin, by our plane-wave PAW DFT code, each broadened by exp(−x²/s²) with s = 0.15 eV, and counting both spins.", "known_error": "It wasn't checked against measurements. A measured Sommerfeld coefficient is larger than the bare one, by the electrons' coupling to vibrations and spins.", "at_the_fermi_level_per_ev_and_atom": 0.63, "bare_sommerfeld_coefficient_mj_per_k2_and_mole_of_atoms": 1.5, "by_depth_below_the_fermi_level_per_ev_and_atom": {"0.5 eV": 0.74, "1 eV": 0.79, "1.5 eV": 0.81, "2 eV": 1.08, "2.5 eV": 2.02, "3 eV": 2.35, "3.5 eV": 2.3, "4 eV": 2.4, "4.5 eV": 1.54, "5 eV": 1.13, "5.5 eV": 0.41, "6 eV": 0.22, "6.5 eV": 0.18, "7 eV": 0.14, "7.5 eV": 0.1, "8 eV": 0.1}}, "thermodynamics": {"method": "Our harmonic sums over the modes of cells 1 and 2, in r²SCAN without spin, by our plane-wave PAW DFT code, at constant volume and with no part for electrons or spins.", "known_error": "They weren't checked against measurements. They leave out anharmonicity, expansion, the glass transition and the configurational entropy.", "heat_capacity_j_per_g_k": {"100 K": 0.158, "150 K": 0.191, "200 K": 0.206, "250 K": 0.214, "300 K": 0.219, "400 K": 0.223, "500 K": 0.226, "600 K": 0.227}, "vibrational_entropy_at_300_k_j_per_k_and_mole_of_atoms": 37.0, "zero_point_energy_mev_per_atom": 27.5}, "notes_on_the_results": {"caution": ["Some or all of this alloy's cells have partly unmixed, into domains about as wide as a cell. So the values can depend on the cell's size, and needn't be a uniform glass's."]}, "run_times": ["r²SCAN ground state and Kubo–Greenwood sums in our DFT code, 6 runs (100 atoms): 308 to 360 s each on 16 vCPUs (AMD EPYC).", "r²SCAN relaxation, perturbation theory and Allen–Feldman sums in our DFT code, 2 runs (100 atoms): 1,010 to 1,092 s each on 16 vCPUs (AMD EPYC)."]}